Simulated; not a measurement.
{"formula": "La6Pd6P17", "space_group": "I-43m", "property": "orbital make-up of the electronic states", "method": {"name": "r²SCAN, with Löwdin's projections of the states", "program": "our DFT code", "known_error": "In our tests on 61 crystals, our DFT code and VASP agreed within 0.05 eV on a centre and 1 point on a share nine times in ten, but another choice of orbitals often changes a share by 10 to 60% of itself, and typically moves a centre by 0.1 eV, or by 0.3 for an early metal's d and 0.7 for a metal's p."}, "notes": ["Our DFT code projects the states on free atoms' orbitals, made orthogonal by Löwdin's method, and our own script averages over energy, so counts and shares are approximate.", "A shell's centre is the mean energy of the middle 80% of its filled states, over all its element's atoms, and its marks are the means around their 10% and 90% points. Its count includes its share of the bonds, so a formally empty shell has one too.", "Energies are from the Fermi level, and states are counted down to −12 eV, or −17 for La 5d and P 3p. A shell may have gaps between its marks, so its centre is a mean and needn't be a level. Weight in a distant band can pull a mark far out, and the centre too.", "Densities of states are of both spins, and are converged to about 5%, except beside narrow peaks and in dips. Those at the Fermi level are averaged over about 0.1 eV, so beside a steep edge they take in its tail.", "The rest of the states lies in shells that aren't named, such as most elements' outer s, or in no orbital, as between the atoms. Most metals' empty p shells aren't projected on, so their neighbours' counts and shares take in part of that weight.", "The d shell of La is wide enough to take in part of the neighbours' states, so its weight in the filled states and at the Fermi level can be too high.", "The f shell of La is empty in the free atom, so its count is mixed in from other states, and its weight in the filled states and at the Fermi level depends much on the projection."], "values": {"filled_shells": {"La 5d": {"electrons_per_atom": 2.0, "centre_eV": -3.36, "lower_mark_eV": -9.3, "upper_mark_eV": -0.9}, "La 4f": {"electrons_per_atom": 0.2, "centre_eV": -2.27, "lower_mark_eV": -5.8, "upper_mark_eV": -0.9}, "Pd 4d": {"electrons_per_atom": 9.1, "centre_eV": -4.21, "lower_mark_eV": -6.3, "upper_mark_eV": -2.4}, "P 3p": {"electrons_per_atom": 3.5, "centre_eV": -4.1, "lower_mark_eV": -8.4, "upper_mark_eV": -1.5}}, "states_at_the_fermi_level_per_eV_per_atom": 0.22, "mean_states_per_eV_per_atom_in_ranges_from_the_fermi_level": {"−1.5 to 0 eV": 0.22, "−0.3 to 0 eV": 0.14, "0 to 0.3 eV": 0.2, "0 to 1.5 eV": 0.48}, "shares_at_the_fermi_level_percent": {"La 5d": 45, "P 3p": 25, "Pd 4d": 15, "La 4f": 3, "the rest": 12}, "states_at_the_fermi_level_per_eV_per_atom_of_its_element": {"La 5d": 0.48, "La 4f": 0.03, "Pd 4d": 0.16, "P 3p": 0.093}}, "structure": {"cell": {"a": 10.475}, "sites": [["La", "12e", 0.2858, 0, 0], ["Pd", "12d", 0.25, 0.5, 0], ["P", "2a", 0, 0, 0], ["P", "8c", 0.2187, 0.2187, 0.2187], ["P", "24g", 0.2088, 0.2088, 0.429]], "relaxed_in": "r²SCAN", "starting_structure": "a measured one from the Crystallography Open Database"}, "ground_state": {"method": "r²SCAN", "program": "our DFT code", "energy_above_hull_meV_per_atom": 3, "magnetic_order": "none"}, "notes_on_the_results": {"notes": ["Within 1.5 eV of the Fermi level the density of states, per eV and atom and averaged over about 0.1 eV, is highest (1.04) at the upper end of that range. Within 1.5 eV of the Fermi level it is lowest (0.083) at −0.25 eV."]}, "run_times": {"this_property": ["Our DFT code, r²SCAN single point with density of states (29 atoms, 5×5×5 k-mesh, 9×9×9 k-mesh for the density of states): 70 s on 16 vCPUs (AMD EPYC)."]}}